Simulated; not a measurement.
{"formula": "Bi12SnO20", "space_group": "I23", "property": "point defect", "of": {"defect": "Mn on Sn's site"}, "method": {"name": "HSE06 supercell at one k-point, with the atoms held where r²SCAN left them after a search in PBEsol, and corrected for its size", "program": "VASP 6.6.1, with our DFT code for the band gap and the permittivities, and pydefect 0.10.1 for the correction", "known_error": "Twelve levels of V to Ni in five semiconductors, none an oxide or halide, lay 0.2 eV too near the valence band on average and up to 0.75."}, "notes": ["Where Mn has a partly filled d or f shell, its levels are less sure, since its structures and spins are r²SCAN's, and a hybrid too can misplace such a shell.", "Only the nearest neighbours are listed, so longer bonds may be left out.", "In such a compound of Bi, HSE06's gap may be too wide as well as too narrow, and the levels' depths err with it.", "The remaining notes are on the crystal's structure and ground state.", "With spin–orbit coupling a gap in r²SCAN is usually too narrow, so it needn't be nearer the real one than the gap without."], "caution": "Some of these results are doubtful; see the notes after them.", "values": {"host_band_gap_eV": 3.52, "stable_charges": [2, 1, -2], "transition_levels": [{"charges": "+2/+1", "above_valence_band_eV": 0.46, "below_conduction_band_eV": 3.06}, {"charges": "+1/-2", "above_valence_band_eV": 2.02, "below_conduction_band_eV": 1.5}]}, "structure": {"cell": {"a": 10.26}, "sites": [["Bi", "24f", 0.0153, 0.1767, 0.3198], ["Sn", "2a", 0, 0, 0], ["O", "8c", 0.1888, 0.1888, 0.1888], ["O", "8c", 0.3894, 0.3894, 0.3894], ["O", "24f", 0.0119, 0.3661, 0.7455]], "relaxed_in": "r²SCAN", "starting_structure": "a calculated one from the Materials Cloud three-dimensional crystals database, as copied in the data set Massive Atomic Diversity"}, "ground_state": {"method": "r²SCAN", "program": "our DFT code", "energy_above_hull_meV_per_atom": 16, "magnetic_order": "none"}, "notes_on_the_results": {"notes": ["Charges from +3 to −3 were calculated, in a supercell of 66 atoms whose images lie 10.3 Å apart. There, at one mean-value k-point, away from Γ, VASP relaxed 34 defect structures with PBEsol, and then, with r²SCAN, the best at each charge that the defect held. A relaxation stops, often at its first step in the second functional, once it is predicted to gain under 4 meV more in the first or 8 meV in the second, and that gain is counted. One that runs out of steps may have up to 50 meV left. The size correction (after Kumagai and Oba) uses a static permittivity of 39.", "VASP then ran HSE06 on six of the defect's structures and on the perfect cell, with the atoms held. Those are the states that were stable in r²SCAN or might become so, and the hybrid hasn't tested any other charge. The valence-band top is the perfect cell's highest level, moved by r²SCAN's step from its k-point to the true top, and the gap of 3.5 eV is HSE06's by our DFT code. These values leave out spin–orbit coupling, which narrows the ground state's gap by 0.28 eV.", "As the Fermi level rises through the gap, the defect's charge goes from +2 to +1, then −2. (+2/+1) lies 0.46 eV above the valence-band top and 3.06 eV below the conduction-band bottom. (+1/−2) lies 2.02 eV above the valence-band top and 1.50 eV below the conduction-band bottom. It takes more than one electron at once (negative U), and there the charge 0 lies 0.17 eV higher and −1 lies 0.11 eV higher.", "Counting from the valence-band top, the study from r²SCAN's energies, in the same gap, has (+3/+2) at 0.51 eV; (+2/+1) at 0.88 eV; (+1/−2) at 2.35 eV.", "At a charge of +2, with one unpaired electron and 91% of the atoms' spin on one Mn, it has 4 O at 1.65 Å, where Sn had 4 O at 1.97 Å. At a charge of +1, with two unpaired electrons and 94% of the atoms' spin on one Mn, it has 4 O at 1.70 Å, where Sn had 4 O at 1.97 Å. At a charge of −2, with five unpaired electrons and 96% of the atoms' spin on one Mn, it has 4 O at 2.06 Å, where Sn had 4 O at 1.97 Å.", "At a charge of +3, HSE06 leaves a force of 1.3 eV/Å, net of any in the perfect cell, on an atom of a localised state that misses being stable by 0.13 eV, so that state might gain up to some tenths of an eV by relaxing.", "The remaining notes are on the crystal's structure and ground state.", "The ground state's band edges weren't searched for again with spin–orbit coupling, so its gap with that may be too wide.", "Without spin–orbit coupling, a wide gap in r²SCAN of an oxide of Bi is typically within about 10% of the measured edge of absorption."]}, "run_times": {"this_property": ["Our DFT code, r²SCAN single point (33 atoms, 5×5×5 k-mesh): 16 s on 16 vCPUs (AMD EPYC).", "Our DFT code, HSE06 single point with band energies (33 atoms, 3×3×3 k-mesh, bands at 1 k-point): 96 s on 16 vCPUs (AMD EPYC).", "Our DFT code, r²SCAN single point with band energies (33 atoms, 32 k-points, bands at 4 k-points): 24 s on 4 vCPUs (AMD EPYC).", "Our DFT code, r²SCAN DFPT Γ-point phonons, permittivity and Born charges with their ground state (33 atoms, 3×3×3 k-mesh, further k-points of its own for the field's response): 2.4 min on 16 vCPUs (AMD EPYC).", "pydefect, finite-size charge corrections, 40 runs: 2 to 3 s each on 4 vCPUs, summing to 1.7 min.", "Its runs, timed or not, include those on the perfect crystal, and the semilocal search for the defect's structures."]}}